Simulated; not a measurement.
{"material": "amorphous Tm₀.₉Zn₀.₁O₁.₄₅ on Ge", "family": "amorphous insulators on silicon, germanium and other cubic channels", "design": {"channel": "Ge", "host": "Tm", "guest": "Zn", "share": 0.1, "nitrogen": 0}, "what": "one periodic stack of amorphous Tm₀.₉Zn₀.₁O₁.₄₅ and Ge(001), with two interfaces", "formula": "Tm46Zn5Ge88O90", "method": "A stack is periodic, with two abrupt interfaces on Ge(001), and has no native oxide, interlayer, hydrogen or fixed charge. The insulator has just enough extra anions to take the electrons of the faces' cut bonds. The insulator was melted and quenched between the faces by the learned potential PET-MAD, with every mass set to 25 u, under restraints that keep the channel whole, its back bonds free of anions, the anions apart and the film unpolarised. Then r²SCAN relaxed it for up to about eight steps at one k-point, with the channel's inner planes held, and lined up the two sides by the potentials at their atoms. The insulator's edges are medians over 6 cells of the glass alone, which PET-MAD quenched and r²SCAN relaxed. They are from PBE0 with 1/ε∞ of exact exchange, in one snapshot of PET-MAD's zero-point and 300 K vibrations. The channel's edges are HSE06's at r²SCAN's lattice, with the valence edge raised as spin–orbit coupling raises r²SCAN's. The code is our DFT code, but for the channel's lattice and spin–orbit shift and the glass's ε∞, which are VASP's.", "check_against_measurements": {"summary": "This method failed its check, against internal photoemission from one group on 12 channels and photoemission from seven groups on silicon. Between channels, a change in the insulator's conduction edge over the channel's valence edge was 0.68 eV off (root mean square), where 0.5 was allowed and predicting no change gives 0.70. A change of insulator was 0.69 eV off for electrons, against 0.64, and 0.87 for holes, against 0.92. Without silica, both were about twice as far off as predicting no change. Against internal photoemission, the conduction edges of insulators other than silica lay 0.5 eV too low on silicon, on average, and 0.5 eV too high on germanium. Barriers for holes were 0.7 eV too high on average, and Al₂O₃'s and HfO₂'s on silicon 0.9 to 2.3 eV too high. Nine of the alloy channels weren't compared, SiGe among them. The channel's gap, which the barrier for electrons subtracts, is unchecked, as are the density, the permittivity and the bonds.", "properties": {}}, "known_limit": "Where our DFT code holds a lanthanide's 4f shell in the core, it uses pslibrary's PAW files with an added f projector. That projector was set by agreement with VASP, so a repeat in VASP isn't wholly independent.", "caveats": ["The potential feels no long-range field, and it sets where the ions near the interface end up, and so the interface's dipole. Melting eight pairs again in r²SCAN moved their mean barriers by up to 0.7 eV, and the standard errors leave that out.", "A stack has a gap if r²SCAN gives it over 0.3 eV at its one k-point. The others are averaged in, and the mean is unsound if they are the majority.", "The learned potential treated Tm as Lu. DFT has Tm with its 4f shell in the core, so the edges leave out any 4f levels.", "By our own rule, a cell is partly crystallised if its cations' strongest Bragg peak is over half a perfect crystal's. Glassy ones have 0.15 to 0.4 of it, and some lie between.", "The hybrid's gaps of these glasses can miss those of real films by about 2 eV either way. Silica's is 9.9 eV against a measured 8.9 (Afanas'ev and Stesmans, 2000)."], "this_stack": {"electron_barrier_ev": 2.795, "hole_barrier_ev": 1.97, "r2scan_gap_at_one_k_point_ev": 0.065}, "mean_of_all_stacks": {"electron_barrier_ev": 2.531, "hole_barrier_ev": 2.23, "percent_with_a_gap": 90.0}, "partly_crystallised": false, "strongest_bragg_peak_of_the_cations": 0.322, "mean_atom_of_the_channel_faces": {"bonds_to_insulator_anions": 2.0, "bonds_to_insulator_cations": 0.0, "bonds_along_the_face": 0.125, "share_with_under_four_bonds": 0.0}, "largest_force_left_ev_angstrom": 0.22, "quench_ps": 14.1, "structure_from_learned_potential": {"lattice_angstrom": [[11.361, 0.0, 0.0], [0.0, 11.361, 0.0], [0.0, 0.0, 31.583]], "sites_fractional": [["Ge", 0.011, 0.0161, 0.4512], ["Ge", 0.2208, 0.227, 0.4514], ["Ge", 0.9715, 0.4976, 0.4497], ["Ge", 0.2537, 0.7839, 0.4501], ["Ge", 0.4605, 0.9949, 0.4552], ["Ge", 0.7475, 0.2806, 0.4528], ["Ge", 0.5079, 0.5073, 0.4497], ["Ge", 0.7268, 0.7238, 0.4483], ["Ge", 0.1177, 0.3772, 0.409], ["Ge", 0.3614, 0.1231, 0.4043], ["Ge", 0.1207, 0.8863, 0.4022], ["Ge", 0.368, 0.6318, 0.4095], ["Ge", 0.6141, 0.3737, 0.4023], ["Ge", 0.8655, 0.1312, 0.4107], ["Ge", 0.6122, 0.8807, 0.412], ["Ge", 0.8684, 0.6285, 0.4001], ["Ge", 0.9953, 0.2497, 0.3624], ["Ge", 0.2477, 0.0003, 0.3573], ["Ge", 0.0003, 0.7525, 0.3593], ["Ge", 0.2481, 0.5007, 0.3633], ["Ge", 0.4932, 0.2444, 0.3601], ["Ge", 0.7457, 0.9993, 0.3644], ["Ge", 0.4979, 0.7515, 0.3626], ["Ge", 0.7455, 0.4966, 0.3582], ["Ge", 0.125, 0.125, 0.3147], ["Ge", 0.375, 0.375, 0.3147], ["Ge", 0.125, 0.625, 0.3147], ["Ge", 0.375, 0.875, 0.3147], ["Ge", 0.625, 0.125, 0.3147], ["Ge", 0.875, 0.375, 0.3147], ["Ge", 0.625, 0.625, 0.3147], ["Ge", 0.875, 0.875, 0.3147], ["Ge", 0.0, 0.0, 0.2698], ["Ge", 0.25, 0.25, 0.2698], ["Ge", 0.0, 0.5, 0.2698], ["Ge", 0.25, 0.75, 0.2698], ["Ge", 0.5, 0.0, 0.2698], ["Ge", 0.75, 0.25, 0.2698], ["Ge", 0.5, 0.5, 0.2698], ["Ge", 0.75, 0.75, 0.2698], ["Ge", 0.125, 0.375, 0.2248], ["Ge", 0.375, 0.125, 0.2248], ["Ge", 0.125, 0.875, 0.2248], ["Ge", 0.375, 0.625, 0.2248], ["Ge", 0.625, 0.375, 0.2248], ["Ge", 0.875, 0.125, 0.2248], ["Ge", 0.625, 0.875, 0.2248], ["Ge", 0.875, 0.625, 0.2248], ["Ge", 0.0, 0.25, 0.1799], ["Ge", 0.25, 0.0, 0.1799], ["Ge", 0.0, 0.75, 0.1799], ["Ge", 0.25, 0.5, 0.1799], ["Ge", 0.5, 0.25, 0.1799], ["Ge", 0.75, 0.0, 0.1799], ["Ge", 0.5, 0.75, 0.1799], ["Ge", 0.75, 0.5, 0.1799], ["Ge", 0.125, 0.125, 0.1349], ["Ge", 0.375, 0.375, 0.1349], ["Ge", 0.125, 0.625, 0.1349], ["Ge", 0.375, 0.875, 0.1349], ["Ge", 0.625, 0.125, 0.1349], ["Ge", 0.875, 0.375, 0.1349], ["Ge", 0.625, 0.625, 0.1349], ["Ge", 0.875, 0.875, 0.1349], ["Ge", 0.0109, 0.9955, 0.0887], ["Ge", 0.2519, 0.2484, 0.0854], ["Ge", 0.004, 0.4998, 0.087], ["Ge", 0.2452, 0.7487, 0.0893], ["Ge", 0.4967, 0.0045, 0.0919], ["Ge", 0.7526, 0.2506, 0.0907], ["Ge", 0.5008, 0.4985, 0.088], ["Ge", 0.7563, 0.7418, 0.0897], ["Ge", 0.1348, 0.3808, 0.0383], ["Ge", 0.3825, 0.1161, 0.0394], ["Ge", 0.1281, 0.8701, 0.0378], ["Ge", 0.3663, 0.6209, 0.045], ["Ge", 0.6353, 0.3764, 0.0436], ["Ge", 0.8856, 0.1274, 0.0484], ["Ge", 0.6211, 0.8727, 0.0527], ["Ge", 0.8941, 0.6408, 0.0409], ["Ge", 0.9796, 0.2627, 0.9972], ["Ge", 0.3114, 0.9403, 0.9967], ["Ge", 0.9695, 0.8237, 0.9787], ["Ge", 0.234, 0.5404, 0.9841], ["Ge", 0.5519, 0.2144, 0.0007], ["Ge", 0.7504, 0.9989, 0.0123], ["Ge", 0.4685, 0.7848, 0.0092], ["Ge", 0.7788, 0.4918, 0.9996], ["O", 0.0979, 0.7687, 0.7161], ["Tm", 0.4615, 0.538, 0.6836], ["O", 0.8568, 0.43, 0.687], ["O", 0.5827, 0.7495, 0.8772], ["Tm", 0.9888, 0.7519, 0.5208], ["O", 0.2878, 0.7938, 0.7804], ["Tm", 0.4395, 0.8842, 0.8893], ["O", 0.3295, 0.2532, 0.5849], ["O", 0.4007, 0.9755, 0.8359], ["Tm", 0.2824, 0.8374, 0.5512], ["O", 0.9068, 0.7792, 0.8177], ["Tm", 0.9829, 0.4045, 0.7408], ["O", 0.0782, 0.7494, 0.5783], ["O", 0.8236, 0.2767, 0.7612], ["O", 0.8121, 0.6173, 0.6346], ["O", 0.4833, 0.0863, 0.4993], ["Tm", 0.1855, 0.6138, 0.6027], ["O", 0.2737, 0.2644, 0.5017], ["O", 0.0439, 0.9625, 0.7839], ["Tm", 0.4659, 0.0722, 0.7216], ["O", 0.8557, 0.9824, 0.7382], ["Tm", 0.4534, 0.8088, 0.6397], ["Zn", 0.14, 0.3483, 0.9323], ["O", 0.5636, 0.9096, 0.7335], ["O", 0.8283, 0.7784, 0.6977], ["Tm", 0.4698, 0.5646, 0.5582], ["Tm", 0.7785, 0.5303, 0.5177], ["Tm", 0.9678, 0.5966, 0.8178], ["O", 0.7558, 0.5557, 0.9503], ["Tm", 0.2619, 0.6419, 0.8187], ["O", 0.9695, 0.5675, 0.5003], ["O", 0.819, 0.8892, 0.9772], ["Tm", 0.6278, 0.5826, 0.8488], ["Tm", 0.266, 0.287, 0.7311], ["O", 0.6376, 0.4358, 0.8056], ["Tm", 0.2446, 0.8823, 0.7133], ["O", 0.9352, 0.178, 0.6959], ["Tm", 0.5079, 0.2529, 0.6351], ["O", 0.9639, 0.9303, 0.4941], ["O", 0.8137, 0.4384, 0.5739], ["O", 0.0205, 0.3683, 0.8893], ["Tm", 0.219, 0.9538, 0.8108], ["O", 0.1046, 0.4418, 0.5935], ["O", 0.2966, 0.0377, 0.7544], ["O", 0.3646, 0.7183, 0.7006], ["O", 0.1056, 0.253, 0.7665], ["Tm", 0.4525, 0.2719, 0.5331], ["O", 0.3441, 0.4713, 0.9515], ["O", 0.2243, 0.0171, 0.5614], ["Tm", 0.9394, 0.7711, 0.6339], ["Tm", 0.9263, 0.5244, 0.9193], ["Tm", 0.9416, 0.4726, 0.6269], ["O", 0.1213, 0.1863, 0.6165], ["Zn", 0.979, 0.001, 0.696], ["O", 0.5256, 0.7465, 0.9589], ["O", 0.0603, 0.9213, 0.9495], ["O", 0.4518, 0.6109, 0.8048], ["Tm", 0.7722, 0.6031, 0.7048], ["Tm", 0.2207, 0.3444, 0.6328], ["O", 0.3215, 0.7313, 0.8797], ["Tm", 0.1837, 0.5915, 0.7076], ["O", 0.9621, 0.7146, 0.9373], ["Tm", 0.6447, 0.1381, 0.9068], ["O", 0.5168, 0.6249, 0.6253], ["O", 0.8483, 0.402, 0.4657], ["O", 0.5919, 0.6285, 0.7232], ["O", 0.4357, 0.2356, 0.7645], ["Tm", 0.1635, 0.068, 0.9142], ["O", 0.5041, 0.4947, 0.8854], ["O", 0.9705, 0.4077, 0.8087], ["O", 0.4788, 0.8585, 0.5674], ["O", 0.2556, 0.2354, 0.9243], ["O", 0.2072, 0.1277, 0.8473], ["O", 0.6381, 0.5934, 0.4643], ["Tm", 0.4774, 0.7497, 0.7555], ["O", 0.4677, 0.4519, 0.4998], ["O", 0.9008, 0.5935, 0.7526], ["O", 0.5588, 0.1643, 0.5787], ["O", 0.8904, 0.9621, 0.6444], ["O", 0.8193, 0.5391, 0.8597], ["O", 0.1101, 0.1253, 0.4746], ["O", 0.3457, 0.2238, 0.6732], ["Tm", 0.2531, 0.0388, 0.6296], ["O", 0.7112, 0.9994, 0.5489], ["Tm", 0.457, 0.4204, 0.7911], ["O", 0.7665, 0.2614, 0.8827], ["O", 0.5752, 0.968, 0.922], ["Tm", 0.9532, 0.1339, 0.768], ["O", 0.3891, 0.9721, 0.6716], ["O", 0.6494, 0.62, 0.5562], ["O", 0.7943, 0.9744, 0.8863], ["O", 0.3132, 0.3544, 0.8333], ["O", 0.6743, 0.1145, 0.9833], ["O", 0.3615, 0.8815, 0.4759], ["O", 0.5082, 0.2053, 0.8675], ["Tm", 0.7944, 0.3535, 0.8248], ["Zn", 0.922, 0.2213, 0.8954], ["Tm", 0.6786, 0.8104, 0.5722], ["O", 0.1683, 0.7646, 0.4953], ["O", 0.5265, 0.3967, 0.5832], ["Tm", 0.15, 0.1759, 0.5485], ["O", 0.793, 0.731, 0.4985], ["O", 0.6393, 0.8564, 0.6351], ["O", 0.1394, 0.5618, 0.774], ["O", 0.6836, 0.2764, 0.5037], ["Tm", 0.9427, 0.945, 0.8464], ["O", 0.7899, 0.2386, 0.6254], ["O", 0.5986, 0.3995, 0.6684], ["Tm", 0.3833, 0.1583, 0.8236], ["O", 0.1045, 0.6309, 0.8629], ["O", 0.6141, 0.1369, 0.6841], ["O", 0.0155, 0.1868, 0.9482], ["O", 0.9596, 0.1492, 0.8379], ["Zn", 0.8805, 0.9756, 0.5466], ["O", 0.1186, 0.9146, 0.8694], ["O", 0.9373, 0.1338, 0.5586], ["Tm", 0.7036, 0.8423, 0.918], ["Tm", 0.1176, 0.2981, 0.8336], ["Tm", 0.411, 0.3344, 0.905], ["Tm", 0.4242, 0.6266, 0.9223], ["Tm", 0.7162, 0.9347, 0.6897], ["O", 0.8664, 0.8163, 0.572], ["O", 0.1317, 0.396, 0.6956], ["O", 0.2511, 0.6853, 0.9615], ["Tm", 0.144, 0.7606, 0.9098], ["O", 0.275, 0.8337, 0.6193], ["O", 0.3136, 0.6497, 0.5555], ["O", 0.1333, 0.9974, 0.6769], ["O", 0.2963, 0.5188, 0.6483], ["O", 0.356, 0.4566, 0.7344], ["Zn", 0.5356, 0.0122, 0.5527], ["O", 0.0504, 0.6142, 0.6532], ["O", 0.5329, 0.2574, 0.9485], ["O", 0.3037, 0.9554, 0.9394], ["Tm", 0.9459, 0.136, 0.6286], ["Tm", 0.7576, 0.2664, 0.6942], ["Tm", 0.6701, 0.5023, 0.6132], ["O", 0.8806, 0.3773, 0.9772], ["Tm", 0.9437, 0.8073, 0.7521], ["Tm", 0.7447, 0.1926, 0.5614], ["O", 0.0993, 0.4985, 0.9573]]}, "structure_after_r2scan": {"lattice_angstrom": [[11.361, 0.0, 0.0], [0.0, 11.361, 0.0], [0.0, 0.0, 31.583]], "sites_fractional": [["Ge", 0.0134, 0.0151, 0.4501], ["Ge", 0.2293, 0.2298, 0.4514], ["Ge", 0.9826, 0.5011, 0.4468], ["Ge", 0.2592, 0.7854, 0.4489], ["Ge", 0.4671, 0.9955, 0.4552], ["Ge", 0.7563, 0.2836, 0.4497], ["Ge", 0.5118, 0.5063, 0.4484], ["Ge", 0.7328, 0.7228, 0.447], ["Ge", 0.1263, 0.3781, 0.408], ["Ge", 0.3665, 0.1228, 0.4044], ["Ge", 0.1249, 0.8865, 0.4017], ["Ge", 0.3718, 0.6322, 0.4091], ["Ge", 0.617, 0.3738, 0.401], ["Ge", 0.8683, 0.1292, 0.4096], ["Ge", 0.6168, 0.8806, 0.412], ["Ge", 0.8732, 0.6295, 0.3987], ["Ge", 0.9982, 0.2509, 0.3623], ["Ge", 0.2501, 0.0024, 0.357], ["Ge", 0.0029, 0.7545, 0.3583], ["Ge", 0.2521, 0.5028, 0.3621], ["Ge", 0.4949, 0.2451, 0.3591], ["Ge", 0.7471, 0.9994, 0.3633], ["Ge", 0.5003, 0.7525, 0.3623], ["Ge", 0.7478, 0.4981, 0.3577], ["Ge", 0.125, 0.125, 0.3147], ["Ge", 0.375, 0.375, 0.3147], ["Ge", 0.125, 0.625, 0.3147], ["Ge", 0.375, 0.875, 0.3147], ["Ge", 0.625, 0.125, 0.3147], ["Ge", 0.875, 0.375, 0.3147], ["Ge", 0.625, 0.625, 0.3147], ["Ge", 0.875, 0.875, 0.3147], ["Ge", 0.0, 0.0, 0.2698], ["Ge", 0.25, 0.25, 0.2698], ["Ge", 0.0, 0.5, 0.2698], ["Ge", 0.25, 0.75, 0.2698], ["Ge", 0.5, 0.0, 0.2698], ["Ge", 0.75, 0.25, 0.2698], ["Ge", 0.5, 0.5, 0.2698], ["Ge", 0.75, 0.75, 0.2698], ["Ge", 0.125, 0.375, 0.2248], ["Ge", 0.375, 0.125, 0.2248], ["Ge", 0.125, 0.875, 0.2248], ["Ge", 0.375, 0.625, 0.2248], ["Ge", 0.625, 0.375, 0.2248], ["Ge", 0.875, 0.125, 0.2248], ["Ge", 0.625, 0.875, 0.2248], ["Ge", 0.875, 0.625, 0.2248], ["Ge", 0.0, 0.25, 0.1799], ["Ge", 0.25, 0.0, 0.1799], ["Ge", 0.0, 0.75, 0.1799], ["Ge", 0.25, 0.5, 0.1799], ["Ge", 0.5, 0.25, 0.1799], ["Ge", 0.75, 0.0, 0.1799], ["Ge", 0.5, 0.75, 0.1799], ["Ge", 0.75, 0.5, 0.1799], ["Ge", 0.125, 0.125, 0.1349], ["Ge", 0.375, 0.375, 0.1349], ["Ge", 0.125, 0.625, 0.1349], ["Ge", 0.375, 0.875, 0.1349], ["Ge", 0.625, 0.125, 0.1349], ["Ge", 0.875, 0.375, 0.1349], ["Ge", 0.625, 0.625, 0.1349], ["Ge", 0.875, 0.875, 0.1349], ["Ge", 0.0127, 0.9942, 0.089], ["Ge", 0.2575, 0.2439, 0.0864], ["Ge", 0.0052, 0.4997, 0.0881], ["Ge", 0.2428, 0.7485, 0.0888], ["Ge", 0.4987, 0.0022, 0.0916], ["Ge", 0.7531, 0.25, 0.0909], ["Ge", 0.5009, 0.496, 0.0883], ["Ge", 0.7578, 0.741, 0.0904], ["Ge", 0.1323, 0.3734, 0.0419], ["Ge", 0.3837, 0.1122, 0.0379], ["Ge", 0.1254, 0.8702, 0.0361], ["Ge", 0.3661, 0.6188, 0.0454], ["Ge", 0.6334, 0.3723, 0.0435], ["Ge", 0.8853, 0.1242, 0.0492], ["Ge", 0.6219, 0.8682, 0.0523], ["Ge", 0.8948, 0.6382, 0.0421], ["Ge", 0.9815, 0.2608, 0.9991], ["Ge", 0.3099, 0.9368, 0.9952], ["Ge", 0.9753, 0.8292, 0.9758], ["Ge", 0.2472, 0.5488, 0.9818], ["Ge", 0.5525, 0.2106, 0.9998], ["Ge", 0.7511, 0.9958, 0.0129], ["Ge", 0.4675, 0.783, 0.0086], ["Ge", 0.7796, 0.4892, 0.0024], ["O", 0.086, 0.7998, 0.7056], ["Tm", 0.4741, 0.5348, 0.6803], ["O", 0.8756, 0.4313, 0.6944], ["O", 0.581, 0.7465, 0.8789], ["Tm", 0.9936, 0.7542, 0.5203], ["O", 0.2872, 0.7904, 0.7743], ["Tm", 0.4399, 0.8883, 0.8863], ["O", 0.3666, 0.2244, 0.5889], ["O", 0.4124, 0.9717, 0.8305], ["Tm", 0.2853, 0.8365, 0.5515], ["O", 0.9064, 0.7828, 0.8209], ["Tm", 0.0111, 0.4211, 0.7433], ["O", 0.0908, 0.7479, 0.5767], ["O", 0.8201, 0.2555, 0.7647], ["O", 0.8284, 0.6014, 0.6347], ["O", 0.4926, 0.0879, 0.4984], ["Tm", 0.1867, 0.5993, 0.5963], ["O", 0.2788, 0.2605, 0.5027], ["O", 0.0459, 0.96, 0.7855], ["Tm", 0.4809, 0.0758, 0.7189], ["O", 0.8674, 0.9763, 0.7355], ["Tm", 0.465, 0.8146, 0.6364], ["Zn", 0.1468, 0.35, 0.9346], ["O", 0.5718, 0.9093, 0.7297], ["O", 0.8317, 0.7716, 0.6961], ["Tm", 0.4761, 0.561, 0.5579], ["Tm", 0.7847, 0.5236, 0.5124], ["Tm", 0.9624, 0.5992, 0.8213], ["O", 0.7561, 0.5522, 0.9533], ["Tm", 0.2667, 0.6402, 0.8141], ["O", 0.9813, 0.5648, 0.4979], ["O", 0.8209, 0.8874, 0.9775], ["Tm", 0.6349, 0.5858, 0.8465], ["Tm", 0.2769, 0.2843, 0.73], ["O", 0.6496, 0.4403, 0.8036], ["Tm", 0.2533, 0.8933, 0.7039], ["O", 0.9475, 0.174, 0.6982], ["Tm", 0.5278, 0.2462, 0.6335], ["O", 0.9704, 0.9355, 0.4946], ["O", 0.8201, 0.4275, 0.5684], ["O", 0.0273, 0.3744, 0.8917], ["Tm", 0.2266, 0.9539, 0.8059], ["O", 0.1107, 0.429, 0.5913], ["O", 0.3045, 0.0404, 0.7493], ["O", 0.3702, 0.7189, 0.6957], ["O", 0.115, 0.26, 0.7672], ["Tm", 0.4696, 0.2637, 0.5334], ["O", 0.351, 0.4744, 0.9486], ["O", 0.222, 0.0165, 0.5562], ["Tm", 0.9519, 0.7625, 0.6349], ["Tm", 0.9254, 0.5208, 0.9227], ["Tm", 0.9526, 0.4513, 0.6306], ["O", 0.1378, 0.1911, 0.6102], ["Zn", 0.0031, 0.9692, 0.6955], ["O", 0.5329, 0.7448, 0.9602], ["O", 0.0563, 0.9262, 0.9434], ["O", 0.4591, 0.6148, 0.8028], ["Tm", 0.7774, 0.5976, 0.706], ["Tm", 0.2409, 0.3399, 0.631], ["O", 0.3274, 0.7323, 0.8761], ["Tm", 0.2028, 0.5922, 0.701], ["O", 0.9698, 0.7104, 0.9382], ["Tm", 0.653, 0.133, 0.9064], ["O", 0.5332, 0.627, 0.6223], ["O", 0.8616, 0.4011, 0.4598], ["O", 0.5943, 0.6263, 0.7218], ["O", 0.4501, 0.2387, 0.7624], ["Tm", 0.1681, 0.0704, 0.9107], ["O", 0.5138, 0.4947, 0.8831], ["O", 0.9745, 0.4088, 0.8098], ["O", 0.4825, 0.8625, 0.5665], ["O", 0.2586, 0.2391, 0.9197], ["O", 0.2231, 0.1256, 0.8445], ["O", 0.6432, 0.5923, 0.4608], ["Tm", 0.481, 0.7522, 0.7519], ["O", 0.474, 0.4477, 0.4979], ["O", 0.8998, 0.6054, 0.7565], ["O", 0.604, 0.167, 0.5762], ["O", 0.9029, 0.956, 0.6443], ["O", 0.8226, 0.5407, 0.8636], ["O", 0.1089, 0.1323, 0.4703], ["O", 0.3652, 0.2305, 0.6731], ["Tm", 0.2762, 0.0515, 0.6221], ["O", 0.7097, 0.9549, 0.5337], ["Tm", 0.4683, 0.4234, 0.7883], ["O", 0.7751, 0.2602, 0.8841], ["O", 0.5747, 0.9654, 0.9218], ["Tm", 0.9635, 0.1303, 0.7651], ["O", 0.4053, 0.9814, 0.6677], ["O", 0.658, 0.6098, 0.5515], ["O", 0.7933, 0.9766, 0.8868], ["O", 0.3257, 0.3552, 0.8314], ["O", 0.6753, 0.1108, 0.9837], ["O", 0.367, 0.8826, 0.4738], ["O", 0.5191, 0.2035, 0.8667], ["Tm", 0.8, 0.3463, 0.8242], ["Zn", 0.9317, 0.2257, 0.8968], ["Tm", 0.6859, 0.799, 0.5694], ["O", 0.1724, 0.7653, 0.4932], ["O", 0.5368, 0.3922, 0.5815], ["Tm", 0.1374, 0.1682, 0.5434], ["O", 0.8035, 0.7221, 0.4961], ["O", 0.6498, 0.8607, 0.6316], ["O", 0.1407, 0.5628, 0.7661], ["O", 0.7, 0.2901, 0.5015], ["Tm", 0.9501, 0.9476, 0.8485], ["O", 0.8416, 0.2666, 0.6283], ["O", 0.6154, 0.4017, 0.6656], ["Tm", 0.3978, 0.1572, 0.8209], ["O", 0.1147, 0.6322, 0.8591], ["O", 0.6348, 0.1366, 0.681], ["O", 0.0255, 0.1913, 0.9507], ["O", 0.9802, 0.1495, 0.8421], ["Zn", 0.8715, 0.9753, 0.5472], ["O", 0.1331, 0.9153, 0.867], ["O", 0.9392, 0.1306, 0.5595], ["Tm", 0.7041, 0.841, 0.9187], ["Tm", 0.1265, 0.2952, 0.8348], ["Tm", 0.4185, 0.3358, 0.9018], ["Tm", 0.4358, 0.6309, 0.9187], ["Tm", 0.7297, 0.9342, 0.6863], ["O", 0.8742, 0.8096, 0.5723], ["O", 0.1489, 0.3923, 0.6916], ["O", 0.2612, 0.6907, 0.9582], ["Tm", 0.1519, 0.7608, 0.9061], ["O", 0.2835, 0.8485, 0.619], ["O", 0.3207, 0.6483, 0.5527], ["O", 0.1458, 0.022, 0.6699], ["O", 0.3105, 0.5186, 0.6415], ["O", 0.3641, 0.4609, 0.7315], ["Zn", 0.5608, 0.0128, 0.5518], ["O", 0.0661, 0.605, 0.6516], ["O", 0.5345, 0.2539, 0.9478], ["O", 0.3043, 0.9562, 0.9384], ["Tm", 0.9755, 0.1279, 0.6336], ["Tm", 0.7782, 0.2655, 0.6968], ["Tm", 0.6821, 0.5039, 0.6105], ["O", 0.8845, 0.3771, 0.9804], ["Tm", 0.9425, 0.8051, 0.753], ["Tm", 0.7803, 0.2383, 0.564], ["O", 0.1077, 0.4958, 0.9635]]}, "definitions": "The barrier for holes is the channel's valence edge less the insulator's, and that for electrons is the insulator's conduction edge less the channel's. By our own rule, the glass's valence edge passes over one filled level for every 20 anions, which in oxides usually puts it 0.2 to 0.7 eV under the highest, and with nitrogen can put it further. Its conduction edge passes over up to as many empty levels that are spread over fewer than ten atoms.", "run_times": ["r²SCAN and HSE06 on the channel's crystal in our DFT code (8 atoms): 44 s on 16 vCPUs (Intel Xeon).", "melt, quench and vibrations of the glass with PET-MAD, 6 runs (98 atoms): 1,172 to 2,228 s each on 4 vCPUs (AMD EPYC, Intel Xeon).", "r²SCAN relaxation of the glass in our DFT code, 6 runs (98 atoms): 175 to 570 s each on 16 vCPUs (AMD EPYC, Intel Xeon).", "levels of the glass in our DFT code, once with HSE06 and twice with dielectric-dependent PBE0, 6 runs (98 atoms): 226 to 388 s each on 16 vCPUs (AMD EPYC, Intel Xeon).", "melt and quench of the insulator on the channel with PET-MAD, 10 runs (229 atoms): 565 to 1,165 s each on 16 vCPUs (AMD EPYC, Intel Xeon).", "r²SCAN relaxation of the stack in our DFT code, 10 runs (229 atoms): 271 to 561 s each on 16 vCPUs (AMD EPYC, Intel Xeon)."]}